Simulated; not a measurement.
{"formula": "GeSb4Te7", "space_group": "P-3m1", "property": "vacancy", "of": {"defect": "Te vacancy", "site": ["Te", "2c", 0, 0, 0.2234], "charge": 0}, "method": {"name": "r²SCAN+rVV10 supercell, relaxed in a fixed cell", "program": "dft", "known_error": "In 25 pure metals the vacancy's energy was 0.3 eV from the measured one on average and up to 1.1 eV off, and five vacancies other than O's in compounds with a gap were 0.2 to 1.1 eV too low; no alloy or metallic compound was checked, and of magnetic compounds only two oxides, whose O vacancies were 0.3 and 0.9 eV too high."}, "notes": ["It is in a supercell of 84 atoms that repeats every 11.3 Å.", "In the compound the chemical potential of Te is at most its element's, and wherever it is lower, the vacancy costs less by as much.", "Only the neutral defect was calculated, though in a crystal with a gap a charged one may cost less.", "An element's sites are numbered in the order in which the structure lists them.", "The values leave out spin–orbit coupling.", "The remaining notes are on the crystal's structure and ground state.", "Without spin–orbit coupling, a narrow gap in r²SCAN+rVV10 of a compound of Sb, Te, Hg or Tl can be too wide as well as too narrow.", "With spin–orbit coupling a gap in r²SCAN+rVV10 is usually too narrow, so it needn't be nearer the real one than the gap without."], "values": {"formation_energy_with_its_atom_put_in_its_element_eV": 1.51, "the_same_with_no_atom_moved_eV": 1.77, "element_as": "trigonal Te (space group P3_121)", "change_of_net_moment_muB": 0.0}, "structure": {"cell": {"a": 4.27, "c": 24.055}, "sites": [["Ge", "1a", 0, 0, 0], ["Sb", "2d", "1/3", "2/3", 0.1528], ["Sb", "2d", "1/3", "2/3", 0.4176], ["Te", "1b", 0, 0, 0.5], ["Te", "2c", 0, 0, 0.2234], ["Te", "2d", "1/3", "2/3", 0.6533], ["Te", "2d", "1/3", "2/3", 0.9304]], "relaxed_in": "r²SCAN+rVV10", "starting_structure": "a calculated one from the Materials Project"}, "ground_state": {"method": "r²SCAN+rVV10", "program": "dft", "energy_above_hull_meV_per_atom": 2, "magnetic_order": "none"}, "notes_on_the_results": {"notes": ["Of the sites that DFT relaxed, the cheapest is Te2.", "Relaxing moves the nearest atoms: 3 Sb by between 0.40 Å inwards and 0.19 Å outwards. The only distance that shortens by 0.4 Å or more, to under 3.6 Å, is Sb–Sb, from 4.27 to 3.33 Å.", "The crystal's gap in r²SCAN+rVV10 is 0.31 eV, and the vacancy leaves no level deep in it, and no free electrons or holes. Its filled levels lie in the valence band or near it, so any electrons that it frees lie that low, which doesn't rule out a deep donor.", "A learned potential (PET-OMat) gave DFT its first guesses, and found no other low minimum by pushing the atoms around this vacancy. From the undistorted crystal, DFT reached the same energy. Also relaxed: Te3, 0.05 eV higher (its largest move is Sb's 0.45 Å and its shortest new contact is Sb–Sb at 3.48 Å); Te4 from a pushed guess, 0.21 eV higher (its largest move is Sb's 0.64 Å and its shortest new contact is Sb–Sb at 3.18 Å); Te4 from its first guess, 0.29 eV higher (its largest move is Sb's 0.39 Å and its shortest new contact is Sb–Sb at 3.59 Å); Te1, 0.41 eV higher."]}, "run_times": {"this_property": ["The learned potential PET-OMat, relaxations of a supercell with a vacancy (83 atoms, 4 defect positions): 49 s on 16 vCPUs (Intel Xeon).", "r²SCAN+rVV10 relaxation in a fixed cell, 9 runs (4 k-points): from 54 s (83 atoms, 5 steps) to 3.4 min (83 atoms, 16 steps) on 16 vCPUs (AMD EPYC), summing to 20 min.", "r²SCAN+rVV10 single point, 24 runs: from 24 s (12 atoms, 168 k-points) to 3.8 min (83 atoms, 24 k-points) on 16 vCPUs (AMD EPYC), summing to 37 min.", "r²SCAN+rVV10 single point (12 atoms, 28 k-points): 11 s on 4 vCPUs (AMD EPYC).", "Together these used 15 vCPU-hours.", "Its runs, timed or not, include those on the perfect crystal, but not any shared ones behind its element's energy."]}}